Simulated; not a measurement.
{"formula": "CsGeB3O7", "space_group": "Pna2_1", "property": "an insulator's quasiparticle gap, as photoemission measures it", "method": {"name": "a repeat of G₀W₀, starting from the crystal as relaxed in r²SCAN", "program": "VASP 6.6.1", "settings": {"start": "r²SCAN"}, "as_run": ["G₀W₀ was repeated only on a coarser k-mesh and with the smaller bases, with no estimate of the repeat's own error. The corrections for finer meshes and for the largest basis are our DFT code's in both results, and are unchecked."], "by_quantity": ["band gap, least direct gap: G₀W₀ from r²SCAN"], "the_first_calculation_in_general": "One step of many-body perturbation theory corrects a starting functional's band edges for screened exchange and correlation. Excitons, phonons and spin–orbit coupling, which usually lower absorption edges, are left out. Started from r²SCAN it averaged 0.1 eV above 24 simple solids' measured gaps, and started from HSE06 0.3, scattering by 0.2. From r²SCAN, shallow filled d levels left gaps too narrow, by 1.4 eV in CuCl and 0.5 in ZnO, probably partly because our basis is incomplete. Our DFT code calculates the quasiparticle levels. Our own scripts extrapolate them in plane waves and k-points, interpolate the corrections onto the crystal's denser bands, and for heavy atoms may estimate spin–orbit coupling from its effect in r²SCAN."}, "notes": ["VASP repeated G₀W₀ from r²SCAN on the ground state's structure, with its own PAW files, on 2 k-points. VASP also repeated the runs that extrapolate the basis, up to a cutoff of 165 eV in the screening, on a coarse mesh. The corrections for finer meshes and higher cutoffs are our DFT code's."], "caution": "Some of these results are doubtful; see the notes after them.", "values": {"band_gap_by_G₀W₀_from_r²SCAN_in_eV": 8.3, "least_direct_gap_by_G₀W₀_from_r²SCAN_in_eV": 8.3, "excess_of_the_least_direct_gap_over_the_band_gap_by_G₀W₀_from_r²SCAN_in_eV": 0}, "structure": {"cell": {"a": 9.58, "b": 9.855, "c": 7.018}, "sites": [["Cs", "4a", 0.0035, 0.1723, 0], ["Ge", "4a", 0.2275, 0.3891, 0.4876], ["B", "4a", 0.0411, 0.718, 0.9531], ["B", "4a", 0.1517, 0.5644, 0.1919], ["B", "4a", 0.1733, 0.509, 0.8612], ["O", "4a", 0.0744, 0.6741, 0.1477], ["O", "4a", 0.0932, 0.6159, 0.8129], ["O", "4a", 0.1043, 0.8507, 0.9147], ["O", "4a", 0.1095, 0.2625, 0.4307], ["O", "4a", 0.1856, 0.5459, 0.3802], ["O", "4a", 0.1997, 0.4767, 0.0523], ["O", "4a", 0.2356, 0.4222, 0.7346]], "relaxed_in": "r²SCAN", "starting_structure": "a measured one from the Crystallography Open Database"}, "notes_on_the_results": {"notes": ["Band gap by G₀W₀: 8.30 eV with VASP's runs in place of those of our DFT code, against 8.32 from our DFT code alone.", "G₀W₀ was repeated only on a coarser k-mesh and with the smaller bases, with no estimate of the repeat's own error. The corrections for finer meshes and for the largest basis are our DFT code's in both results, and are unchecked."]}, "run_times": {"this_calculation": ["VASP, G₀W₀@r²SCAN quasiparticle energies with their ground state, 3 runs (48 atoms, 2 k-points): from 28 min (1,680 bands, 100 eV screening cutoff) to 48 min (3,360 bands, 165 eV screening cutoff) on 60 vCPUs, summing to 1.7 h."]}}